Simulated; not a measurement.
{"formula": "MoP2O7", "space_group": "P2_1/c", "property": "effective masses", "method": {"name": "r²SCAN+U without spin–orbit coupling or phonons, as the bare bands' conductivity masses, averaged over each edge's carriers at 300 K", "program": "The DFT code and BoltzTraP2 26.3.1"}, "notes": ["A carrier's mass is the harmonic mean over directions.", "The distance to the next band is the least at one k-point, among the states within 0.1 eV of the edge.", "A density-of-states mass is that of one band with both spins which would hold as many carriers.", "The moments are held in their order, which a real crystal may have lost at 300 K. Another order, even of nearly the same energy, can halve or double a heavy mass.", "Values are capped at 50 mₑ. A heavier mass is only rough, and the interpolation's noise can make it far too light.", "These masses can depend strongly on the U, and with the same U two codes differed by a quarter in one of our tests. Real carriers in such a crystal may hop as small polarons, which are left out.", "Coordinates of k are in the reciprocal axes of the conventional cell.", "The remaining notes are on the crystal's structure and ground state.", "The gap in r²SCAN+U may be too narrow, but a U on Mo or W can also open a gap in a crystal that is really a metal.", "r²SCAN+U can choose the wrong magnetic order, or give one to a crystal that really has none."], "caution": "Some of these results are doubtful; see the notes after them.", "structure": {"cell": {"a": 7.232, "b": 8.374, "c": 9.535, "beta": 109.72}, "sites": [["Mo", "4e", 0.2267, 0.0056, 0.2512], ["P", "4e", 0.1756, 0.7018, 0.4473], ["P", "4e", 0.4265, 0.2392, 0.5547], ["O", "4e", 0.0448, 0.586, 0.3326], ["O", "4e", 0.139, 0.6257, 0.9014], ["O", "4e", 0.1656, 0.6751, 0.6025], ["O", "4e", 0.2969, 0.1476, 0.0997], ["O", "4e", 0.3223, 0.1809, 0.3963], ["O", "4e", 0.3915, 0.6557, 0.4515], ["O", "4e", 0.4939, 0.6006, 0.8379]], "relaxed_in": "r²SCAN+U (U = 2.7 eV on Mo)", "starting_structure": "a calculated one from the Materials Project"}, "values": {"electron_mass_mₑ": 11, "electron_masses_by_direction_mₑ": {"at 10° from [101]": 4.7, "along b": 23, "at 6° from [10−1]": "over 50"}, "electron_density_of_states_mass_mₑ": 8.3, "effective_density_of_conduction_states_at_300_K_per_cm3": 6e+20, "conduction_bottom_at": "near k = (0.25, 0, −0.42)", "distance_to_the_next_conduction_band_of_its_spin_eV": 0.0, "distance_to_the_conduction_bottom_of_the_other_spin_eV": 1.16, "hole_mass_mₑ": 10, "hole_masses_by_direction_mₑ": {"along b": 6.6, "at 5° from a": 11, "at 5° from the normal to the ab plane": 17}, "hole_density_of_states_mass_mₑ": 7.5, "effective_density_of_valence_states_at_300_K_per_cm3": 5.2e+20, "valence_top_at": "zone-boundary point k = (0.5, 0, 0)", "distance_to_the_next_valence_band_of_its_spin_eV": 0.0, "distance_to_the_valence_top_of_the_other_spin_eV": 1.46}, "ground_state": {"method": "r²SCAN+U", "program": "dft", "energy_above_hull_meV_per_atom": 0, "magnetic_order": "ferromagnetic"}, "notes_on_the_results": {"notes": ["Electrons, whose edge lies at a point near k = (0.25, 0, −0.42): 4.67 mₑ at 10° from [101], 23.3 along b and 58 at 6° from [10−1], with a harmonic mean of 10.9. Their density-of-states mass, that of one band with both spins which would hold as many carriers as all their valleys do, is 8.34 mₑ. At the edge's own wavevector, the next band of its spin lies 0.08 eV higher. Among the states within 0.1 eV of the edge, that vertical distance falls to zero. The other spin's edge lies about 1.16 eV higher."], "on_the_method": {"known_error": "We have no test on magnets or on bands as narrow as its electrons' and holes', whose masses depend strongly on the functional and the U, and whose real carriers often hop as small polarons."}}, "run_times": {"this_property": ["r²SCAN+U single point with band energies, 6 runs (40 atoms, 72 k-points, spin-polarised): from 33 s (bands at 1 k-point) to 2.5 min (bands at 320 k-points) on 16 vCPUs, summing to 10 min.", "BoltzTraP2, band interpolation and Boltzmann transport (40 atoms, 12 bands, 548 irreducible k-points): 6 s on 4 vCPUs (Intel Xeon).", "Together these used 2.8 vCPU-hours."]}}